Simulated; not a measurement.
{"formula": "C14H11ErN2O11", "space_group": "P-1", "property": "band gap", "method": {"name": "HSE06, without phonons or spin–orbit coupling", "program": "our DFT code", "known_error": "In our tests on six semiconductors with 4f electrons in the core, HSE06's gap was narrower than the measured one, mostly an edge of absorption, by 0.35 eV on average and by up to 0.6."}, "notes": ["Real 4f levels can lie within the gap, and absorb light below it.", "Coordinates of k are in the reciprocal axes of the conventional cell.", "The remaining notes are on the crystal's structure and ground state.", "Er is calculated as trivalent, with its 4f electrons held in the core, so their moment and levels are left out. Its PAW file is pslibrary's, regenerated with an added f projector that was set by agreement with VASP."], "values": {"band_gap_eV": 3.83, "gap_type": "indirect", "valence_top_at": "zone-boundary point k = (0, 0.5, 0.5)", "conduction_bottom_at": "zone-boundary point k = (0, 0, 0.5)", "least_direct_gap_eV": 3.88, "least_direct_gap_at": "zone-boundary point k = (0, 0.5, 0.5)"}, "structure": {"cell": {"a": 9.093, "b": 9.064, "c": 9.108, "alpha": 87.72, "beta": 86.6, "gamma": 86.47}, "sites": [["N", "2i", 0.124, 0.3664, 0.2689], ["N", "2i", 0.1694, 0.6236, 0.1486], ["H", "2i", 0.0226, 0.9409, 0.5874], ["H", "2i", 0.1019, 0.0378, 0.8145], ["H", "2i", 0.1587, 0.99, 0.0784], ["H", "2i", 0.2508, 0.8041, 0.6745], ["H", "2i", 0.3011, 0.1967, 0.9474], ["H", "2i", 0.329, 0.4858, 0.4616], ["H", "2i", 0.399, 0.1277, 0.0634], ["H", "2i", 0.4084, 0.1807, 0.6707], ["H", "2i", 0.3955, 0.635, 0.4001], ["H", "2i", 0.3911, 0.899, 0.4361], ["H", "2i", 0.5061, 0.8031, 0.5334], ["Er", "2i", 0.368, 0.4187, 0.1489], ["C", "2i", 0.0012, 0.4487, 0.2393], ["C", "2i", 0.0181, 0.8326, 0.6404], ["C", "2i", 0.0239, 0.1323, 0.8267], ["C", "2i", 0.0311, 0.6052, 0.2008], ["C", "2i", 0.0684, 0.2712, 0.7792], ["C", "2i", 0.1158, 0.2303, 0.3286], ["C", "2i", 0.1181, 0.8838, 0.114], ["C", "2i", 0.137, 0.6141, 0.7499], ["C", "2i", 0.1445, 0.7557, 0.6859], ["C", "2i", 0.2118, 0.7575, 0.1059], ["C", "2i", 0.2135, 0.2781, 0.6955], ["C", "2i", 0.261, 0.1522, 0.3644], ["C", "2i", 0.2735, 0.5467, 0.8174], ["C", "2i", 0.3666, 0.7635, 0.0393], ["O", "2i", 0.2321, 0.364, 0.5905], ["O", "2i", 0.2552, 0.4539, 0.9225], ["O", "2i", 0.2574, 0.0308, 0.4329], ["O", "2i", 0.3065, 0.1887, 0.0537], ["O", "2i", 0.3137, 0.1786, 0.7406], ["O", "2i", 0.3579, 0.5417, 0.3724], ["O", "2i", 0.3764, 0.2198, 0.3247], ["O", "2i", 0.3943, 0.5949, 0.7697], ["O", "2i", 0.4027, 0.8785, 0.9738], ["O", "2i", 0.4487, 0.6428, 0.0518], ["O", "2i", 0.4616, 0.8103, 0.4365]], "relaxed_in": "r²SCAN+rVV10", "starting_structure": "a measured one from the Crystallography Open Database"}, "ground_state": {"method": "r²SCAN+rVV10", "program": "our DFT code", "energy_above_hull_meV_per_atom": 158, "band_gap_eV": 3.01, "magnetic_order_without_4f_moments": "none"}, "notes_on_the_results": {"notes": ["The remaining notes are on the crystal's structure and ground state.", "Its volume ends 6% smaller than in the measured structure from which it began. The calculation leaves out thermal and zero-point expansion."]}, "run_times": {"this_property": ["Our DFT code, HSE06 single point with band energies (78 atoms, 8 k-points, bands at 5 k-points): 5.5 min on 32 vCPUs (AMD EPYC)."]}}